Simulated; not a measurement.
{"material": "amorphous SiO₂/largely crystalline HfO₂ with an oxide layer of 75% P and 25% Pa", "family": "dipole layers between amorphous silica and largely crystalline hafnia", "design": {"dopant": "P", "codopant": "Pa", "share": 25}, "added_cations_1e14_per_cm2": {"P": 5.44, "Pa": 1.81}, "method": "Learned potentials made this structure. NEP89 quenched the two films, and PET-MAD relaxed them, and then, with every mass set to 25 u, melted the middle of the stack at 5000 K, held it at 3200 K for 4.5 ps, cooled it to 1400 K in 9 ps and then to 100 K, and relaxed it. r²SCAN at 500 eV (PAW, Γ point, dipole correction) then relaxed it for up to 12 steps, towards 0.12 eV/Å. Atoms tagged 0 stayed where the potentials put them, and those tagged 2 moved as one body. The undoped stacks' and crystalline oxides' values were calculated beforehand in the DFT code, with the same PAW files. A threshold shift is the vacuum step of a blank, which is the same stack with a layer of HfO₂, less this stack's. In trials with P alone, no chain of bonds joined the silica to the hafnia in 3 of 16 cells. The shift of such a cell is that of two separate faces with the oxide between them, and not of a bonded gate stack.", "check_against_measurements": "This method missed its check: for six elements, differences between mean shifts were 0.32 V off, where 0.25 was allowed and predicting no change gives 0.44. That supports a large change's direction, and not its size. The other quantities are unchecked. No measured shift was compared for P. No measured shift was compared for Pa.", "limits": "There is no silicon channel, gate metal or fixed charge, and the layer was put at the interface by hand. The potentials have no explicit long-range electrostatics. PET-MAD's energies favour large dipoles more than r²SCAN's do, so it probably exaggerates differences between layers. The slab's free faces can set its gap. The melt's height is fixed by an assumed volume for each oxide, which the added thickness mostly repeats.", "note": "This is one small glass. Its step scatters from glass to glass by 0.6 to 1.2 V, depending on the layer, so only the mean of many is a prediction. A state's shares are as the DFT code divides it among the atoms, and another division would give other shares.", "zero_of_the_shifts": "The blank only adds HfO₂ to HfO₂, which should shift nothing, yet its vacuum step lies 0.26 ± 0.05 V from that of the stack with no layer, for an unknown cause. So the zero of these shifts is unsure by about that much, and those from the blank were mostly more negative than the measured ones.", "threshold_shift_of_all_cells_V": {"mean": -0.594, "standard_error": 0.094, "cells": 126, "mean_from_the_stack_with_no_layer": -0.326}, "r2SCAN": {"vacuum_step_hafnia_less_silica_eV": -2.802, "slab_gap_eV": 1.616, "highest_filled_state_shares": {"O": 0.92, "Si": 0.07, "Hf": 0.0, "P": 0.0, "Pa": 0.0}, "lowest_empty_state_shares": {"O": 0.13, "Si": 0.0, "Hf": 0.03, "P": 0.0, "Pa": 0.83}, "threshold_shift_V": 0.799, "largest_force_left_eV_per_angstrom": 0.108, "dopants": {"P": {"effective_coordination_number": 3.96, "oxygen_bond_angstrom": 1.537, "share_of_its_oxygens_on_Si": 0.17, "share_of_its_oxygens_on_Hf": 0.58}, "Pa": {"effective_coordination_number": 6.82, "oxygen_bond_angstrom": 2.242, "share_of_its_oxygens_on_Si": 0.12, "share_of_its_oxygens_on_Hf": 0.56}}, "Si_O_Si_bridges": 43, "oxygens_on_one_Si": 10, "O_O_bonds": 0}, "structure_from_the_learned_potentials": {"cell_angstrom": [10.5, 10.5, 31.0], "elements": "O O Si O Si Si Si O O O O Si O O O O O O O Si O Si O Si O Si Si O O Si O Si O O O O O Si O O Si O Si Si O O Si O O O O Si Si O O O Si O Si O O O O O O O O Si O Si Si O Hf O O Hf O Hf O O Hf O Hf O O O O O Hf Hf O O Hf O O O O Hf O O Hf O O O O O O O Hf Hf O O O O Hf O Hf O Hf Hf O O Hf Hf Hf O O Hf O O Hf O Hf O O O O Hf O Hf O O O O O P O O P O O O O P O O O O P O O O P Pa O Pa O O O O P O", "tags": "0111000110110110100101010110110110111100010001011111101100011000100111012211111112222121122112112121121111221221212222211222112122222111221121211111111111111111111111111111", "positions_angstrom": [[1.367, 3.552, 9.274], [0.087, 4.57, 11.341], [6.82, 4.977, 9.76], [4.42, 5.096, 12.022], [2.68, 0.043, 7.479], [1.785, 3.06, 7.778], [7.221, 2.867, 6.163], [4.082, 9.583, 13.358], [8.776, 8.774, 11.103], [1.906, 1.447, 7.711], [6.238, 9.626, 11.648], [4.916, 8.829, 12.206], [5.672, 4.278, 8.866], [9.89, 8.699, 14.397], [5.469, 7.43, 12.835], [3.459, 10.0, 8.825], [3.481, 4.172, 14.194], [0.466, 3.497, 6.853], [2.461, 7.602, 8.805], [1.028, 3.938, 16.662], [6.526, 1.433, 5.762], [9.65, 7.099, 14.649], [8.234, 2.994, 7.515], [7.614, 9.892, 10.812], [9.153, 5.465, 6.785], [5.746, 6.007, 12.136], [9.363, 1.61, 12.121], [6.089, 9.77, 6.996], [0.665, 9.285, 12.16], [3.252, 10.482, 14.45], [8.081, 5.749, 9.103], [10.386, 8.619, 10.931], [0.162, 2.0, 11.197], [5.876, 3.805, 6.376], [0.485, 4.054, 15.249], [10.031, 6.302, 13.33], [6.171, 6.21, 10.594], [1.029, 3.34, 10.867], [10.291, 7.312, 8.098], [7.688, 7.738, 7.573], [4.943, 3.433, 7.686], [3.387, 9.966, 15.981], [8.811, 6.591, 7.906], [9.366, 3.856, 6.633], [3.839, 0.305, 6.331], [3.896, 8.492, 10.968], [5.399, 0.698, 6.728], [1.996, 5.847, 12.642], [8.675, 2.938, 12.741], [6.983, 5.192, 12.826], [0.271, 7.056, 10.939], [0.483, 5.94, 12.085], [7.278, 3.649, 12.348], [5.242, 8.067, 8.786], [7.279, 3.76, 10.728], [0.022, 4.059, 17.996], [3.756, 8.474, 9.357], [8.5, 3.417, 5.243], [6.584, 8.789, 8.163], [2.39, 3.412, 11.77], [8.888, 2.748, 20.111], [1.533, 9.385, 7.182], [3.312, 3.668, 7.476], [7.314, 9.8, 9.212], [8.265, 0.822, 11.199], [0.505, 9.265, 9.575], [5.182, 1.82, 7.918], [0.244, 9.869, 13.6], [6.105, 2.776, 13.047], [3.041, 4.6, 12.709], [1.046, 8.33, 8.361], [9.78, 0.645, 13.359], [8.458, 9.619, 24.222], [4.96, 0.555, 25.75], [6.611, 6.98, 19.468], [5.029, 3.012, 14.64], [8.256, 9.603, 21.928], [5.248, 5.497, 19.74], [8.149, 6.845, 21.884], [4.903, 9.268, 22.168], [10.247, 2.999, 21.593], [10.206, 5.487, 23.941], [1.454, 4.368, 24.226], [3.208, 0.231, 23.938], [3.206, 5.478, 23.932], [5.026, 3.954, 21.999], [10.208, 0.236, 23.93], [3.374, 4.541, 20.12], [10.037, 6.922, 21.926], [6.708, 6.954, 25.323], [1.456, 0.553, 25.751], [6.302, 9.354, 20.108], [3.03, 9.07, 17.616], [1.454, 2.995, 25.701], [6.215, 1.36, 21.139], [1.959, 2.585, 17.056], [4.953, 2.997, 25.704], [8.539, 3.756, 18.433], [3.206, 2.953, 23.744], [10.094, 5.172, 20.709], [5.056, 0.405, 19.82], [8.455, 5.807, 25.757], [8.582, 9.832, 19.341], [1.451, 4.225, 22.045], [1.716, 9.455, 22.141], [3.891, 1.82, 18.483], [10.207, 8.21, 23.744], [6.707, 8.208, 23.74], [6.515, 8.019, 21.537], [10.208, 6.957, 25.329], [4.957, 5.805, 25.746], [3.172, 9.375, 19.943], [10.208, 2.96, 23.743], [8.531, 3.89, 22.269], [3.208, 6.952, 25.319], [3.207, 8.204, 23.736], [10.209, 1.703, 25.324], [6.709, 0.236, 23.933], [6.708, 1.701, 25.328], [3.124, 3.046, 21.626], [6.711, 4.161, 19.706], [8.458, 0.553, 25.75], [1.457, 9.618, 24.222], [3.208, 1.702, 25.329], [1.708, 0.314, 20.716], [4.827, 6.791, 21.311], [8.457, 8.249, 25.696], [3.263, 8.166, 21.597], [4.956, 8.246, 25.694], [8.459, 2.995, 25.698], [4.957, 4.364, 24.226], [6.708, 5.483, 23.934], [8.458, 4.37, 24.228], [7.319, 10.45, 16.65], [1.392, 1.8, 22.026], [10.137, 8.523, 20.728], [1.46, 8.247, 25.695], [4.959, 9.618, 24.222], [1.831, 0.447, 18.466], [6.836, 3.101, 21.495], [1.459, 5.806, 25.752], [3.569, 1.203, 21.025], [6.702, 2.956, 23.747], [1.662, 6.835, 21.278], [4.662, 5.332, 17.749], [10.445, 7.629, 17.298], [1.717, 2.593, 19.612], [3.433, 7.265, 16.436], [6.926, 1.355, 17.111], [0.159, 6.71, 18.499], [4.978, 9.448, 18.054], [6.381, 7.15, 16.551], [8.162, 6.532, 15.025], [2.39, 1.897, 18.363], [9.027, 8.155, 17.305], [8.18, 2.283, 17.2], [5.935, 2.03, 16.19], [3.082, 6.893, 18.783], [3.411, 6.139, 17.425], [0.088, 6.796, 15.984], [7.897, 5.277, 17.213], [2.214, 5.132, 17.258], [7.118, 5.893, 16.021], [6.989, 8.676, 18.047], [1.019, 8.689, 17.338], [1.418, 5.38, 19.69], [1.634, 10.341, 14.243], [6.409, 1.267, 18.544], [3.846, 1.465, 14.368], [10.107, 0.513, 20.905], [9.204, 9.775, 20.705], [6.225, 4.864, 15.382]]}, "structure_after_r2SCAN": {"cell_angstrom": [10.5, 10.5, 31.0], "elements": "O O Si O Si Si Si O O O O Si O O O O O O O Si O Si O Si O Si Si O O Si O Si O O O O O Si O O Si O Si Si O O Si O O O O Si Si O O O Si O Si O O O O O O O O Si O Si Si O Hf O O Hf O Hf O O Hf O Hf O O O O O Hf Hf O O Hf O O O O Hf O O Hf O O O O O O O Hf Hf O O O O Hf O Hf O Hf Hf O O Hf Hf Hf O O Hf O O Hf O Hf O O O O Hf O Hf O O O O O P O O P O O O O P O O O O P O O O P Pa O Pa O O O O P O", "tags": "0111000110110110100101010110110110111100010001011111101100011000100111012211111112222121122112112121121111221221212222211222112122222111221121211111111111111111111111111111", "positions_angstrom": [[1.367, 3.552, 9.274], [0.102, 4.597, 11.336], [6.816, 4.988, 9.752], [4.401, 5.128, 12.003], [2.68, 0.043, 7.479], [1.785, 3.06, 7.778], [7.221, 2.867, 6.163], [4.075, 9.614, 13.335], [8.776, 8.789, 11.107], [1.906, 1.447, 7.711], [6.239, 9.639, 11.646], [4.916, 8.843, 12.19], [5.672, 4.278, 8.866], [9.91, 8.718, 14.432], [5.46, 7.447, 12.835], [3.459, 10.0, 8.825], [3.53, 4.181, 14.197], [0.466, 3.497, 6.853], [2.461, 7.602, 8.805], [1.075, 3.813, 16.629], [6.526, 1.433, 5.762], [9.696, 7.113, 14.654], [8.234, 2.994, 7.515], [7.614, 9.904, 10.807], [9.153, 5.465, 6.785], [5.731, 6.027, 12.123], [9.349, 1.634, 12.132], [6.089, 9.77, 6.996], [0.64, 9.34, 12.165], [3.242, 10.487, 14.43], [8.081, 5.749, 9.103], [10.386, 8.642, 10.937], [0.152, 2.024, 11.22], [5.876, 3.805, 6.376], [0.53, 3.946, 15.224], [10.043, 6.31, 13.339], [6.17, 6.222, 10.587], [1.03, 3.353, 10.867], [10.291, 7.312, 8.098], [7.688, 7.738, 7.573], [4.943, 3.433, 7.686], [3.384, 9.896, 15.948], [8.811, 6.591, 7.906], [9.366, 3.856, 6.633], [3.839, 0.305, 6.331], [3.89, 8.498, 10.969], [5.399, 0.698, 6.728], [1.997, 5.852, 12.694], [8.661, 2.963, 12.758], [6.955, 5.205, 12.831], [0.299, 7.089, 10.972], [0.501, 5.954, 12.093], [7.268, 3.669, 12.344], [5.242, 8.067, 8.786], [7.279, 3.779, 10.731], [0.096, 3.953, 17.982], [3.756, 8.474, 9.357], [8.5, 3.417, 5.243], [6.584, 8.789, 8.163], [2.388, 3.43, 11.779], [8.938, 2.591, 20.085], [1.533, 9.385, 7.182], [3.312, 3.668, 7.476], [7.314, 9.8, 9.212], [8.259, 0.836, 11.212], [0.505, 9.265, 9.575], [5.182, 1.82, 7.918], [0.23, 9.908, 13.609], [6.088, 2.779, 13.027], [3.047, 4.61, 12.715], [1.046, 8.33, 8.361], [9.755, 0.676, 13.387], [8.527, 9.399, 24.202], [5.029, 0.335, 25.729], [6.683, 6.902, 19.443], [5.058, 2.997, 14.633], [8.295, 9.452, 21.909], [5.323, 5.424, 19.622], [8.223, 6.7, 21.84], [4.965, 9.085, 22.143], [10.3, 2.823, 21.557], [10.274, 5.267, 23.92], [1.522, 4.148, 24.206], [3.277, 0.011, 23.917], [3.275, 5.259, 23.911], [5.08, 3.75, 22.038], [10.277, 0.016, 23.909], [3.503, 4.412, 20.121], [10.103, 6.742, 21.884], [6.776, 6.735, 25.302], [1.524, 0.333, 25.73], [6.351, 9.242, 20.064], [3.065, 8.965, 17.55], [1.522, 2.775, 25.68], [6.26, 1.247, 21.068], [1.985, 2.446, 17.038], [5.021, 2.777, 25.684], [8.619, 3.673, 18.442], [3.274, 2.733, 23.724], [10.168, 5.0, 20.648], [5.089, 0.284, 19.782], [8.523, 5.587, 25.736], [8.643, 9.734, 19.342], [1.515, 4.064, 22.007], [1.783, 9.256, 22.129], [3.947, 1.751, 18.469], [10.275, 7.99, 23.723], [6.775, 7.988, 23.719], [6.575, 7.873, 21.474], [10.276, 6.737, 25.308], [5.026, 5.586, 25.725], [3.227, 9.203, 19.932], [10.277, 2.74, 23.722], [8.602, 3.733, 22.244], [3.276, 6.732, 25.299], [3.276, 7.984, 23.715], [10.277, 1.483, 25.304], [6.777, 0.016, 23.912], [6.776, 1.481, 25.307], [3.194, 2.895, 21.602], [6.766, 4.063, 19.695], [8.527, 0.334, 25.73], [1.526, 9.398, 24.201], [3.276, 1.482, 25.308], [1.761, 0.123, 20.723], [4.896, 6.626, 21.265], [8.525, 8.029, 25.675], [3.328, 7.978, 21.566], [5.025, 8.027, 25.673], [8.528, 2.775, 25.677], [5.025, 4.144, 24.205], [6.776, 5.263, 23.914], [8.526, 4.15, 24.207], [7.422, 10.37, 16.549], [1.464, 1.64, 21.989], [10.19, 8.392, 20.727], [1.528, 8.027, 25.674], [5.027, 9.398, 24.201], [1.891, 0.374, 18.518], [6.886, 2.972, 21.466], [1.528, 5.586, 25.731], [3.601, 1.048, 20.985], [6.771, 2.737, 23.726], [1.714, 6.656, 21.206], [4.728, 5.218, 17.636], [10.504, 7.532, 17.339], [1.785, 2.597, 19.577], [3.436, 7.16, 16.404], [7.008, 1.261, 17.048], [0.296, 6.569, 18.491], [5.002, 9.342, 18.01], [6.47, 7.079, 16.623], [8.221, 6.518, 15.061], [2.444, 1.818, 18.364], [9.066, 8.007, 17.405], [8.245, 2.196, 17.225], [6.026, 1.975, 16.155], [3.168, 6.706, 18.765], [3.453, 6.012, 17.37], [0.155, 6.78, 15.98], [7.975, 5.172, 17.205], [2.276, 4.99, 17.225], [7.197, 5.831, 16.035], [7.04, 8.678, 18.016], [1.035, 8.639, 17.419], [1.518, 5.17, 19.666], [1.624, 10.382, 14.251], [6.471, 1.032, 18.466], [3.852, 1.465, 14.426], [10.161, 0.374, 20.935], [9.258, 9.643, 20.703], [6.295, 4.827, 15.381]]}, "run_times": ["melt and quench of 2 cells with the learned potential PET-MAD, 64 runs (172 atoms): 2,131 to 17,304 s each on 4 vCPUs (AMD EPYC, Intel Xeon).", "r²SCAN relaxation, 128 runs (172 atoms): 285 to 2,963 s each on 16 vCPUs (AMD EPYC, Intel Xeon).", "HSE06 single point, 4 runs (172 atoms): 396 to 627 s each on 16 vCPUs (AMD EPYC)."]}